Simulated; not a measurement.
{"formula": "MgCu2Si2", "space_group": "I4/mmm", "property": "orbital make-up of the electronic states", "method": {"name": "r²SCAN, with Löwdin's projections of the states", "program": "our DFT code", "known_error": "In our tests on 61 crystals, our DFT code and VASP agreed within 0.05 eV on a centre and 1 point on a share nine times in ten, but another choice of orbitals often changes a share by 10 to 60% of itself, and typically moves a centre by 0.1 eV, or by 0.3 for an early metal's d and 0.7 for a metal's p."}, "notes": ["Our DFT code projects the states on free atoms' orbitals, made orthogonal by Löwdin's method, and our own script averages over energy, so counts and shares are approximate.", "A shell's centre is the mean energy of the middle 80% of its filled states, over all its element's atoms, and its marks are the means around their 10% and 90% points. Its count includes its share of the bonds, so a formally empty shell has one too.", "Energies are from the Fermi level, and states are counted down to −12 eV, or −17 for Si 3p. A shell may have gaps between its marks, so its centre is a mean and needn't be a level. Weight in a distant band can pull a mark far out, and the centre too.", "Densities of states are of both spins, and are converged to about 5%, except beside narrow peaks and in dips. Those at the Fermi level are averaged over about 0.1 eV, so beside a steep edge they take in its tail.", "The rest of the states lies in shells that aren't named, such as most elements' outer s, or in no orbital, as between the atoms. Most metals' empty p shells aren't projected on, so their neighbours' counts and shares take in part of that weight."], "values": {"filled_shells": {"Cu 3d": {"electrons_per_atom": 9.7, "centre_eV": -3.85, "lower_mark_eV": -5.0, "upper_mark_eV": -2.6}, "Si 3p": {"electrons_per_atom": 3.6, "centre_eV": -3.72, "lower_mark_eV": -7.3, "upper_mark_eV": -0.7}}, "states_at_the_fermi_level_per_eV_per_atom": 0.32, "mean_states_per_eV_per_atom_in_ranges_from_the_fermi_level": {"−1.5 to 0 eV": 0.39, "−0.3 to 0 eV": 0.32, "0 to 0.3 eV": 0.28, "0 to 1.5 eV": 0.21}, "shares_at_the_fermi_level_percent": {"Si 3p": 63, "Cu 3d": 19, "the rest": 19}, "states_at_the_fermi_level_per_eV_per_atom_of_its_element": {"Cu 3d": 0.15, "Si 3p": 0.5}}, "structure": {"cell": {"a": 3.847, "c": 10.055}, "sites": [["Mg", "2a", 0, 0, 0], ["Cu", "4d", 0, 0.5, 0.25], ["Si", "4e", 0, 0, 0.3863]], "relaxed_in": "r²SCAN", "starting_structure": "a calculated one from the Alexandria database"}, "ground_state": {"method": "r²SCAN", "program": "our DFT code", "energy_above_hull_meV_per_atom": 80, "magnetic_order": "none"}, "notes_on_the_results": {"notes": ["Within 1.5 eV of the Fermi level the density of states, per eV and atom and averaged over about 0.1 eV, is highest (0.45) at −1.20 eV. Within 1.5 eV of the Fermi level it is lowest (0.17) at +0.65 eV."]}, "run_times": {"this_property": ["Our DFT code, r²SCAN single point with density of states (5 atoms, 10×10×10 k-mesh, 18×18×18 k-mesh for the density of states): 33 s on 4 vCPUs (Intel Xeon)."]}}